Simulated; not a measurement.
{"formula": "KNaZrS3", "space_group": "C2/c", "property": "Bader charges", "method": {"name": "r²SCAN+rVV10, with Bader's analysis of the density", "program": "our DFT code", "known_error": "In our tests on over 100 crystals, our DFT code's and VASP's mean charges of an element differed by 0.01 e in the median, and by about 0.3 e at most, in perchlorates, where our DFT code's match a calculation with all the electrons."}, "notes": ["A Bader charge is not an oxidation state: in a salt it's usually smaller, and in an alloy it also counts how the atoms share the space.", "Our own script averages the atoms' charges, and gives any maximum of the density on a bond between two like atoms of a non-metal or metalloid to those atoms.", "The remaining notes are on the crystal's structure and ground state.", "The gap in r²SCAN+rVV10 is typically 20 to 30% too narrow, by our tests."], "structure": {"cell": {"a": 6.92, "b": 13.68, "c": 6.751, "beta": 103.06}, "sites": [["K", "4e", 0, 0.2468, 0.25], ["Na", "4e", 0, 0.924, 0.25], ["Zr", "4e", 0, 0.555, 0.25], ["S", "4e", 0, 0.728, 0.25], ["S", "8f", 0.234, 0.4543, 0.5015]], "relaxed_in": "r²SCAN+rVV10", "starting_structure": "a calculated one, made by putting other elements into a structure from the Materials Project or the Crystallography Open Database and relaxing it with the learned potential PET-OMat"}, "values": {"mean_charges_e": {"K": 0.85, "Na": 0.86, "Zr": 2.14, "S": -1.28}, "mean_basin_volumes_Å3": {"K": 22.8, "Na": 9.3, "Zr": 13.8, "S": 36.6}}, "ground_state": {"method": "r²SCAN+rVV10", "program": "our DFT code", "energy_above_hull_meV_per_atom": 57, "magnetic_order": "none"}, "run_times": {"this_property": ["Our DFT code, r²SCAN+rVV10 single point with Bader charges (12 atoms, 135 k-points): 15 s on 16 vCPUs (Intel Xeon)."]}}